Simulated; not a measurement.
{"formula": "CaRh2In3", "space_group": "Cmcm", "property": "relaxed structure and formation energy", "method": {"name": "r²SCAN", "program": "dft", "known_error": "On alloys and other crystals with few anions or none in our tests, it missed measured formation enthalpies by 0.05 eV per atom and volumes by 1.5% on average. Its competing phases and elements may have used any of our builds. Put on one zero, their energies agreed within 0.13 meV per atom in nine of ten, but about one magnetic run in fifty ended in another state."}, "notes": ["A learned potential took the relaxation's first steps, and DFT finished it. No distortion of lower symmetry was looked for, except any that an order of spins or orbitals brings, so the crystal may be unstable against one.", "The hull is built from a list of measured and predicted phases of these elements, in the same method. Most of those were relaxed by a learned potential and then loosely by DFT, which in a few left the potential's cell as it was.", "In our tests the cohesive energies of 22 transition metals missed by 0.4 eV per atom on average, and a compound carries its elements' errors in proportion.", "The states at the Fermi level are averaged over about 0.1 eV.", "A label such as In1 counts that element's sites, in the structure's order.", "The formation energy is relative to fcc Ca, fcc Rh and tetragonal In.", "Our list of phases has no other structure of this formula, so none was compared."], "structure": {"cell": {"a": 9.723, "b": 8.754, "c": 5.954}, "sites": [["Ca", "4c", 0, 0.1061, 0.25], ["Rh", "8e", 0.271, 0, 0], ["In", "4c", 0, 0.4769, 0.25], ["In", "8g", 0.1795, 0.7656, 0.25]], "relaxed_in": "r²SCAN", "before_relaxation": {"source": "a calculated one from the Alexandria database", "space_group": "Cmcm", "cell": {"a": 9.7, "b": 8.866, "c": 5.993}, "sites": [["Ca", "4c", 0, 0.1026, 0.25], ["Rh", "8e", 0.2685, 0, 0], ["In", "4c", 0, 0.4667, 0.25], ["In", "8g", 0.1756, 0.7637, 0.25]]}}, "values": {"formation_energy_eV_per_atom": -0.545, "energy_above_hull_meV_per_atom": 49, "cohesive_energy_eV_per_atom": 3.91, "band_gap_eV": 0.0, "states_at_fermi_level_per_eV_per_atom": 0.49, "unenhanced_sommerfeld_coefficient_mJ_per_K2_per_mol_of_atoms": 1.15, "density_g_per_cm3": 7.74, "volume_Å3_per_atom": 21.12, "magnetic_order": "none", "dimensions_of_bonding": 3, "is_polar": false, "nearest_neighbours_Å": {"Rh–In": 2.69, "Ca–Rh": 3.17}, "neighbours": {"Ca": "4 Rh at 3.17 Å, 9 In at 3.25 to 3.63 Å and 2 Ca at 3.51 Å", "Rh": "6 In (4 at 2.69 and 2 at 2.80 Å), 2 Rh at 2.98 Å and 2 Ca at 3.17 Å", "In1": "4 Rh at 2.69 Å, 4 In (2 at 3.00 and 2 at 3.07 Å) and 1 Ca at 3.25 Å", "In2": "4 Rh (2 at 2.69 and 2 at 2.80 Å), 5 In at 3.07 to 3.62 Å and 4 Ca (1 at 3.42, 1 at 3.45 and 2 at 3.63 Å)"}, "lowest_mixture_of_other_formulas": [{"formula": "CaRhIn2", "space_group": "Pnma", "share_of_atoms": 0.667, "formation_energy_eV_per_atom": -0.633, "structure_is_from": "the Materials Project"}, {"formula": "RhIn", "space_group": "Pm-3m", "share_of_atoms": 0.333, "formation_energy_eV_per_atom": -0.515, "structure_is_from": "the Materials Project"}], "energy_above_that_mixture_meV_per_atom": 49}, "notes_on_the_results": {"notes": ["No lower state came from starting with parallel or opposed spins."]}, "run_times": {"relaxation_and_ground_state": ["The learned potential PET-MAD, first guess at the structure, which DFT may not use (12 atoms): 11 s on 4 vCPUs (AMD EPYC).", "r²SCAN single point, 8 runs (12 atoms): from 13 s (120 k-points, light settings) to 35 s (120 k-points, spin-polarised, light settings) on 4 vCPUs (AMD EPYC), summing to 3.3 min.", "r²SCAN single point, 4 runs: from 11 s (12 atoms, 120 k-points, spin-polarised, light settings) to 16 s (24 atoms, 64 k-points, spin-polarised, light settings) on 16 vCPUs (AMD EPYC), summing to 51 s.", "r²SCAN relaxation (12 atoms, 180 k-points, 5 steps): 11 s on 16 vCPUs (AMD EPYC).", "r²SCAN single point with band energies (12 atoms, 180 k-points, bands at 154 k-points): 16 s on 16 vCPUs (AMD EPYC).", "Together these used 35 vCPU-minutes."]}}